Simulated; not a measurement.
{"material": "amorphous Zn₇₀Zr₂₂In₈ oxide", "nominal_atomic_percent": {"In": 3.54, "O": 55.75, "Zn": 30.97, "Zr": 9.73}, "how_its_cells_were_made": "The learned potential PET-MAD-S 1.6 cooled 6 melts of about 102 atoms (starting temperature 3300 to 4000 K) at 73 to 89 K/ps, with its pressure corrected to DFT's, to 45% of their starting temperature, and then to 300 K in a few ps. VASP, in r²SCAN+rVV10 without spin, then relaxed each glass's atoms and volume at 0 K. Springs kept the hot anions from pairing. So fast a quench leaves more disorder than a real glass has, and the composition may really crystallise or unmix.", "cells": 6, "density": {"method": "The volume that VASP's r²SCAN+rVV10 gave after the learned potential's quench.", "known_error": "It was 4% from the measured density (root mean square) in 45 oxide glasses and dense films.", "g_per_cm3": 5.6}, "thermal_conductivity": {"method": "Calculated by the harmonic theory of Allen and Feldman, in r²SCAN+rVV10 without spin, by our plane-wave PAW DFT code. That relaxed each cell's atoms again at its volume, to 0.003 eV/Å, and found its force constants by perturbation theory, at 500 eV and Γ. They were interpolated to 4×4×4 wavevectors, with the long-ranged forces of the Born charges. A mode's diffusivity sums its couplings to the others by the heat flux, and we gave that sum's delta function a Gaussian's standard deviation of 0.9 to 0.98 meV, which is four spacings of the lower half of the modes. The modes have Bose–Einstein statistics, and the structure is frozen at every temperature. Anharmonicity, the long free paths of sound waves, any electrons' heat and a film's interfaces are left out.", "known_error": "It usually reads low, and it failed its check on films. For about 55 bulk oxide glasses at room temperature, it gave a median 0.8 of the measured value, and 0.65 to 1.1 for eight in ten. About a quarter of those were measured as diffusivities, which we multiplied by our own heat capacities. For 19 oxide and nitride films the median was 0.8 too, but that range was 0.5 to 1.6, and it predicted the changes between one laboratory's films no better than assuming none. In–Zn and In–Ga–Zn oxides read 0.45 to 0.75, and no oxide of Hf or Zr could be checked. Other temperatures are nearly unchecked, and the cold values can be much lower still, as Si₃N₄'s was at 100 K.", "numerical_tests": "In tests on three to fourteen oxide cells each, other k-points, a higher cutoff or HSE06 moved the value at 300 K by under 2%. Twice the atoms moved Al₂O₃'s by 2%, and SiO₂'s by −1 ± 8%. VASP's force constants, with our own sum, agreed within 3% in two cells.", "cautions": ["Some of these results are doubtful; see the notes after them."], "at_300_k_w_per_m_k": 0.85, "its_standard_error_over_the_cells": 0.01, "by_cell_at_300_k_w_per_m_k": {"1": 0.867, "2": 0.854, "3": 0.828, "4": 0.882, "5": 0.867, "6": 0.805}, "thermal_diffusivity_at_300_k_mm2_per_s": 0.321, "by_temperature_w_per_m_k": {"100 K": 0.481, "150 K": 0.632, "200 K": 0.734, "250 K": 0.803, "300 K": 0.85, "400 K": 0.907, "500 K": 0.937, "600 K": 0.955}, "notes_on_the_results": {"cautions": ["In cell 5, some interpolated modes away from Γ are imaginary, and are left out."]}}, "minimum_thermal_conductivity": {"method": "Cahill and Pohl's formula, for comparison, with the speeds of sound from Voigt's averages of VASP's r²SCAN+rVV10 elastic constants. For those a learned potential proposed how the ions follow a strain.", "known_error": "For about 75 oxides and nitrides, the value at 300 K was a median 1.0 times the measured one, and 0.7 to 1.6 for eight in ten. Such cells' Young's moduli average about a fifth under the measured ones, so the speeds are probably a tenth low.", "longitudinal_and_transverse_speeds_km_per_s": [5.21, 2.55], "at_300_k_w_per_m_k": 0.95, "at_high_temperature_w_per_m_k": 1.1}, "thermodynamics": {"method": "Our harmonic sums over the same r²SCAN+rVV10 modes of our DFT code, at constant volume.", "known_error": "They weren't checked against measurements. They leave out anharmonicity, expansion, the glass transition and the configurational entropy.", "heat_capacity_j_per_g_k": {"100 K": 0.22, "150 K": 0.315, "200 K": 0.386, "250 K": 0.437, "300 K": 0.473, "400 K": 0.517, "500 K": 0.541, "600 K": 0.555}, "vibrational_entropy_at_300_k_j_per_k_and_mole_of_atoms": 22.8, "zero_point_energy_mev_per_atom": 59.5}, "vibrations": {"method": "Our sums over the same harmonic r²SCAN+rVV10 modes and Allen–Feldman diffusivities of our DFT code, with the cells pooled. A participation ratio is 1 where all atoms share a mode's energy equally.", "known_error": "They weren't checked against measurements. In four cells of various glasses, VASP's wavenumbers agreed within about 5 cm⁻¹ (root mean square). So small a cell describes the lowest band poorly, and overstates a localised mode's participation ratio.", "columns": ["per cent of the modes", "their mean diffusivity in mm²/s", "per cent of the conductivity at 300 K", "their mean participation ratio at Γ", "per cent of the infrared intensity at Γ, by the Born charges of every cell"], "by_wavenumber_per_cm": {"0 to 50": [1.9, 0.796, 5.9, 0.19, 0.2], "50 to 100": [10.6, 0.428, 17.4, 0.3, 1.2], "100 to 150": [13.1, 0.392, 19.4, 0.35, 2.3], "150 to 200": [9.7, 0.396, 14.1, 0.39, 4.0], "200 to 250": [8.5, 0.333, 10.0, 0.4, 5.7], "250 to 300": [7.7, 0.242, 6.3, 0.37, 9.0], "300 to 350": [6.9, 0.213, 4.7, 0.31, 13.8], "350 to 400": [6.6, 0.228, 4.5, 0.26, 17.1], "400 to 450": [6.8, 0.241, 4.6, 0.27, 15.0], "450 to 500": [6.8, 0.237, 4.1, 0.26, 11.9], "500 to 550": [5.9, 0.237, 3.3, 0.25, 7.6], "550 to 600": [5.6, 0.226, 2.7, 0.23, 4.7], "600 to 650": [4.8, 0.208, 2.0, 0.18, 3.1], "650 to 700": [2.8, 0.171, 0.8, 0.13, 2.2], "700 to 750": [1.5, 0.067, 0.2, 0.08, 1.0], "750 to 800": [0.7, 0.048, 0.0, 0.04, 0.9], "800 to 850": [0.1, 0.017, 0.0, 0.02, 0.2]}}, "dielectric_response": {"method": "Perturbation theory in r²SCAN+rVV10 by our DFT code, on a shifted 2×2×2 mesh, with the ions' part from the harmonic modes at Γ. One soft mode can dominate that part in a cell, so these are medians over every cell.", "known_error": "These weren't themselves checked against measurements. In 356 oxide cells both constants were a median 2% above those of a method in VASP, whose static constant erred by about 25% against measured oxides. That one was 1.6 to 1.8 times too high for five of nine films with much La or Zr, and only 0.4 to 0.6 of the four highest measured constants, those of Nb₂O₅, SrTa₂O₆, LaLuO₃ and a bismuth borate.", "electronic_dielectric_constant": 4.26, "static_dielectric_constant": 16.8, "mean_born_charges_e": {"In": 3.25, "O": -2.26, "Zn": 2.12, "Zr": 4.99}}, "run_times": ["r²SCAN+rVV10 relaxation, perturbation theory with a field and Allen–Feldman sums in our DFT code, 6 runs (97 to 104 atoms): 537 to 788 s each on 16 vCPUs (AMD EPYC)."]}